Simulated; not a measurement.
{"formula": "RbCa2Nb3O10", "space_group": "P4/mmm", "property": "relaxed structure and formation energy", "method": {"name": "r²SCAN", "program": "dft", "known_error": "On oxides and halides in our tests, it missed measured formation enthalpies by 0.07 eV per atom and volumes by 1% on average. Its competing phases and elements may have used one too. Put on one zero, their energies agreed within 0.13 meV per atom in nine of ten, but about one magnetic run in fifty ended in another state."}, "notes": ["A learned potential took the relaxation's first steps, and DFT finished it. No distortion of lower symmetry was looked for, except any that an order of spins or orbitals brings, so the crystal may be unstable against one.", "The hull is built from a list of measured and predicted phases of these elements, in the same method. Most of those were relaxed by a learned potential and then loosely by DFT, which in a few left the potential's cell as it was.", "In our tests the cohesive energies of 22 transition metals missed by 0.4 eV per atom on average, and a compound carries its elements' errors in proportion.", "A label such as Nb1 counts that element's sites, in the structure's order.", "The formation energy is relative to bcc Rb, fcc Ca, bcc Nb and O₂ molecules.", "A real form can lie above another if it is made at high pressure or temperature. DFT can also misrank two forms, as r²SCAN puts rutile above anatase, and hcp Co above bcc.", "The gap in r²SCAN is typically 20 to 30% too narrow, by our tests."], "structure": {"cell": {"a": 3.907, "c": 15.058}, "sites": [["Rb", "1a", 0, 0, 0], ["Ca", "2g", 0, 0, 0.3506], ["Nb", "1d", 0.5, 0.5, 0.5], ["Nb", "2h", 0.5, 0.5, 0.2179], ["O", "2e", 0, 0.5, 0.5], ["O", "2h", 0.5, 0.5, 0.1005], ["O", "2h", 0.5, 0.5, 0.3708], ["O", "4i", 0, 0.5, 0.2464]], "relaxed_in": "r²SCAN", "before_relaxation": {"source": "a calculated one from the Materials Project", "space_group": "P4/mmm", "cell": {"a": 3.966, "c": 15.283}, "sites": [["Rb", "1a", 0, 0, 0], ["Ca", "2g", 0, 0, 0.3495], ["Nb", "1d", 0.5, 0.5, 0.5], ["Nb", "2h", 0.5, 0.5, 0.2183], ["O", "2e", 0, 0.5, 0.5], ["O", "2h", 0.5, 0.5, 0.1004], ["O", "2h", 0.5, 0.5, 0.3704], ["O", "4i", 0, 0.5, 0.2462]]}}, "values": {"formation_energy_eV_per_atom": -3.012, "energy_above_hull_meV_per_atom": 46, "cohesive_energy_eV_per_atom": 6.3, "band_gap_eV": 2.09, "gap_is_direct": false, "least_direct_gap_eV": 2.53, "density_g_per_cm3": 4.37, "volume_Å3_per_atom": 14.36, "magnetic_order": "none", "dimensions_of_bonding": 3, "is_polar": false, "nearest_neighbours_Å": {"Nb–O": 1.77, "Ca–O": 2.51, "Rb–O": 3.15}, "neighbours": {"Rb": "8 O at 3.15 Å [distorted RbO₈ cube]", "Ca": "12 O (4 at 2.51, 4 at 2.78 and 4 at 2.98 Å) [CaO₁₂ cuboctahedron]", "Nb1": "6 O at 1.95 Å [NbO₆ octahedron]", "Nb2": "6 O (1 at 1.77, 4 at 2.00 and 1 at 2.30 Å) [NbO₆ octahedron, uneven bonds, angles 78 to 102°]", "O1": "2 Nb at 1.95 Å (180° apart) and 4 Ca at 2.98 Å", "O2": "1 Nb at 1.77 Å and 4 Rb at 3.15 Å", "O3": "2 Nb at 1.95 and 2.30 Å (180° apart) and 4 Ca at 2.78 Å", "O4": "2 Nb at 2.00 Å (155° apart) and 2 Ca at 2.51 Å"}, "shortest_distances_of_other_pairs_Å": {"Ca–Nb": 3.41, "Rb–Rb": 3.91, "Ca–Ca": 3.91, "Nb–Nb": 3.91}, "lowest_mixture_of_other_formulas": [{"formula": "Ca2Nb2O7", "space_group": "P2_1", "share_of_atoms": 0.688, "formation_energy_eV_per_atom": -3.2, "structure_is_from": "the Materials Project"}, {"formula": "RbNbO3", "space_group": "P-1", "share_of_atoms": 0.312, "formation_energy_eV_per_atom": -2.728, "structure_is_from": "the Materials Project"}], "energy_above_that_mixture_meV_per_atom": 40}, "measured": ["Measured: volume 13.88 Å³/atom (298 K, diffraction)."], "notes_on_the_results": {"notes": ["Through its 12 O, Ca shares faces with 5 Ca and 8 Nb, and corners with 8 Ca. Through its 6 O, Nb1 shares faces with 8 Ca, and corners with 6 Nb (Nb–O–Nb 180°). Through its 6 O, Nb2 shares faces with 4 Ca, and corners with 5 Nb (Nb–O–Nb 155 to 180°). That count leaves out Rb.", "The crystal lies 46 meV per atom above another structure of this formula, one from OQMD in space group Pc. That structure has a formation energy of −3.059 eV per atom and 14.0 Å³ per atom, and is listed with 32 atoms in its primitive cell. On its own mesh of k-points, that structure's gap is 2.6 eV in r²SCAN.", "The relaxed crystal is itself among the listed phases, one from the Materials Project, and the Materials Project or the COD lists a sample in its space group.", "No moments survive from a start with parallel spins.", "The band gap is indirect, from A to Γ. The least direct gap lies at Γ."]}, "run_times": {"relaxation_and_ground_state": ["r²SCAN single point, 2 runs (16 atoms): 11 s (36 k-points, spin-polarised) and 19 s (196 k-points) on 4 vCPUs (AMD EPYC).", "r²SCAN relaxation (16 atoms, 36 k-points, 8 steps): 13 s on 4 vCPUs (AMD EPYC).", "r²SCAN single point with band energies, 2 runs (16 atoms, 36 k-points): 7 s (bands at 6 k-points) and 18 s (bands at 41 k-points) on 4 vCPUs (AMD EPYC).", "Together these used 4.5 vCPU-minutes."]}}